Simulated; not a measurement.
{"formula": "Fe3Sn", "space_group": "Pm-3m", "property": "plasma frequency and Fermi velocity", "method": {"name": "r²SCAN", "program": "The DFT code and BoltzTraP2 26.3.1", "known_error": "In our tests on 28 metals, its plasma frequencies missed the measured ones by 13% in the median and were mostly too high, most of all in the magnets Fe and FeSn, at 1.7 and 2.6 times the measured."}, "notes": ["BoltzTraP2 interpolated the bands from 330 irreducible k-points. The sums over the Fermi surface are at 300 K, without spin–orbit coupling. The plasma frequency is Drude's, unscreened. All electrons are taken to have one mean free path λ, which isn't calculated. Correlations that make electrons heavier are left out.", "These are the figures of the magnetic order that is given, and can change much with that order.", "The remaining notes are on the crystal's structure and ground state.", "A real form can lie above another if it is made at high pressure or temperature. DFT can also misrank two forms, as r²SCAN puts rutile above anatase, and hcp Co above bcc.", "r²SCAN puts the magnetic metals Cr, Fe and Co too low in energy beside many of their compounds, so one that has been made can seem unstable, most of all where that element is among its competing phases. r²SCAN puts grey tin, the reference for Sn, about 0.1 eV per atom too far below white tin, the metal (against the real difference in Mehl et al., arXiv:2010.07168). So a metal's formation energy can be about 0.1 eV too high for each Sn atom, as our fit to measured intermetallics also finds, with a wide scatter. That changes its energy above the hull only where elemental Sn is a competing phase.", "r²SCAN can give a metal moments that are too large, or that the real one lacks, and can choose the wrong order."], "values": {"plasma_frequency_eV": 5.85, "rms_fermi_velocity_1e5_m_per_s": 6.79, "resistivity_times_mean_free_path_1e-16_ohm_m2": 11.5, "spin_polarisation_of_current_percent": 79}, "structure": {"cell": {"a": 3.825}, "sites": [["Fe", "3c", 0, 0.5, 0.5], ["Sn", "1a", 0, 0, 0]], "relaxed_in": "r²SCAN", "starting_structure": "a calculated one from the Alexandria database"}, "ground_state": {"method": "r²SCAN", "program": "dft", "energy_above_hull_meV_per_atom": 92, "magnetic_order": "ferromagnetic"}, "notes_on_the_results": {"notes": ["The mean plasma frequency is 5.53 eV for the majority spin and 1.91 eV for the minority spin, which add in squares. In these sums the two spins have 0.17 and 0.23 states per eV and atom, with root-mean-square velocities of 9.82 and 2.93 × 10⁵ m/s. With one relaxation time, the current's spin polarisation is 79%, in favour of the majority spin.", "The remaining notes are on the crystal's structure and ground state.", "Another structure of this formula, a measured one (COD 1538363) in space group P6_3/mmc, lies 28 meV per atom below the crystal."]}, "run_times": {"this_property": ["r²SCAN single point with band energies, 5 runs (4 atoms, 3,456 k-points, spin-polarised): from 11 s (bands at 60 k-points) to 19 s (bands at 320 k-points) on 4 vCPUs (AMD EPYC), summing to 70 s.", "BoltzTraP2, band interpolation and Boltzmann transport, 3 runs (4 atoms, 6 bands): from 15 s (140 irreducible k-points) to 22 s (330 irreducible k-points) on 4 vCPUs (AMD EPYC), summing to 57 s.", "Together these used 8.5 vCPU-minutes."]}}